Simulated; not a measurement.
{"formula": "EuCuSeF", "space_group": "P4/nmm", "property": "relaxed structure and formation energy", "method": {"name": "r²SCAN", "program": "dft", "known_error": "On compounds other than oxides and halides in our tests, it missed measured formation enthalpies by 0.06 eV per atom and volumes by 1.6% on average. Its competing phases and elements may have used any of our builds. Put on one zero, their energies agreed within 0.13 meV per atom in nine of ten, but about one magnetic run in fifty ended in another state."}, "notes": ["A learned potential took the relaxation's first steps, and DFT finished it. No distortion of lower symmetry was looked for, except any that an order of spins or orbitals brings, so the crystal may be unstable against one.", "The hull is built from a list of measured and predicted phases of these elements, in the same method. Most of those were relaxed by a learned potential and then loosely by DFT, which in a few left the potential's cell as it was.", "In our tests the cohesive energies of 22 transition metals missed by 0.4 eV per atom on average, and a compound carries its elements' errors in proportion.", "Our list of phases has no other structure of this formula, so none was compared.", "r²SCAN can make the volume of a compound of divalent Eu 5% too small.", "r²SCAN can choose the wrong magnetic order, or give one to a crystal that really has none."], "caution": "Some of these results are doubtful; see the notes after them.", "values": {"formation_energy_eV_per_atom": -2.202, "energy_above_hull_meV_per_atom": 42, "cohesive_energy_eV_per_atom": 4.57, "band_gap_eV": 0.3, "gap_is_direct": false, "least_direct_gap_eV": 0.33, "density_g_per_cm3": 7.35, "volume_Å3_per_atom": 17.71, "magnetic_order": "ferromagnetic", "kind_of_order_is_decided_in_this_method": false, "net_moment_μB_per_formula_unit": 7.0, "dimensions_of_bonding": 3, "is_polar": false, "nearest_neighbours_Å": {"Eu–F": 2.48, "Cu–Se": 2.51}, "neighbours": {"Eu": "4 F at 2.48 Å and 4 Se at 3.18 Å [EuF₄Se₄ square antiprism]", "Cu": "4 Se at 2.51 Å and 4 Cu at 2.84 Å [CuSe₄ tetrahedron]", "Se": "4 Cu at 2.51 Å and 4 Eu at 3.18 Å", "F": "4 Eu at 2.48 Å"}, "shortest_distances_of_other_pairs_Å": {"Eu–Cu": 3.55}, "lowest_mixture_of_other_formulas": [{"formula": "Eu2CuSe3", "space_group": "Pnma", "share_of_atoms": 0.438, "formation_energy_eV_per_atom": -1.676, "structure_is_by_analogy": true}, {"formula": "Eu5F12", "space_group": "I4/m", "share_of_atoms": 0.354, "formation_energy_eV_per_atom": -4.224, "structure_is_from": "our own calculations"}, {"formula": "Cu", "share_of_atoms": 0.13}, {"formula": "Cu3Se2", "space_group": "P-42_1m", "share_of_atoms": 0.078, "formation_energy_eV_per_atom": -0.191, "structure_is_from": "the Materials Project"}], "energy_above_that_mixture_meV_per_atom": 42}, "measured": ["Measured: volume 18.14 Å³/atom (diffraction)."], "structure": {"origin_choice": 2, "cell": {"a": 4.016, "c": 8.786}, "sites": [["Eu", "2c", 0.25, 0.25, 0.3337], ["Cu", "2a", 0.75, 0.25, 0], ["Se", "2c", 0.25, 0.25, 0.8285], ["F", "2b", 0.75, 0.25, 0.5]], "relaxed_in": "r²SCAN", "before_relaxation": {"source": "a calculated one from the Materials Project", "space_group": "P4/nmm", "origin_choice": 2, "cell": {"a": 4.045, "c": 8.83}, "sites": [["Eu", "2c", 0.25, 0.25, 0.3321], ["Cu", "2a", 0.75, 0.25, 0], ["Se", "2c", 0.25, 0.25, 0.8275], ["F", "2b", 0.75, 0.25, 0.5]]}}, "notes_on_the_results": {"notes": ["Through its 4 Se and 4 F, Eu shares faces with 4 Eu, edges with 4 Eu and 4 Cu, and corners with 4 Eu and 8 Cu. Through its 4 Se, Cu shares edges with 4 Eu and 4 Cu, and corners with 8 Eu and 4 Cu (Cu–Se–Cu 106°).", "The formation energy is relative to distorted bcc Eu (antiferromagnetic in r²SCAN), fcc Cu, trigonal Se and F₂ molecules.", "The relaxed crystal is itself among the listed phases, one from the Materials Project, and the Materials Project or the COD lists a sample in its space group.", "Going by its formulas, the lowest mixture of competing phases holds more trivalent Eu than the crystal does. r²SCAN binds that ion too weakly, and so puts the crystal too low against that mixture.", "The magnetic order is undecided, since the lowest states are too close to rank with confidence.", "The gap depends on the order: in r²SCAN and on the same k-points, another state, with opposed spins and no net moment, has a gap that is 0.15 eV wider.", "The band gap is indirect, from a point near k = (0.29, 0.29, 0) to Γ. Both edges of the gap belong to the majority spin. The least direct gap within one spin lies at Γ. r²SCAN puts europium's filled 4f states too high, so the real gap may be much wider than r²SCAN's. Here k is in the reciprocal axes of the conventional cell."]}, "run_times": {"relaxation_and_ground_state": ["r²SCAN single point, 9 runs (spin-polarised): from 11 s (8 atoms, 64 k-points) to 32 s (16 atoms, 64 k-points, light settings) on 4 vCPUs (AMD EPYC), summing to 3.1 min.", "r²SCAN single point, 2 runs (16 atoms, spin-polarised): 12 s (196 k-points) and 14 s (64 k-points, light settings) on 16 vCPUs (AMD EPYC).", "r²SCAN relaxation (8 atoms, 128 k-points, spin-polarised, 6 steps): 27 s on 4 vCPUs (AMD EPYC).", "r²SCAN single point with band energies (8 atoms, 392 k-points, bands at 105 k-points, spin-polarised): 12 s on 16 vCPUs (AMD EPYC).", "r²SCAN single point with band energies (8 atoms, 392 k-points, bands at 15 k-points, spin-polarised): 22 s on 4 vCPUs (AMD EPYC).", "Together these used 26 vCPU-minutes."]}}